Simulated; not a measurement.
{"formula": "Sr2CuAu3As4", "space_group": "P-4m2", "property": "band gap", "method": {"name": "HSE06, without phonons or spin–orbit coupling, but for the values that name the coupling", "program": "dft", "known_error": "In our tests HSE06 closed several narrow gaps, of up to 0.3 eV, and an optical one of 0.75 eV. A zero can also be false where the real crystal has a lower symmetry."}, "structure": {"cell": {"a": 4.432, "c": 10.885}, "sites": [["Sr", "2g", 0, 0.5, 0.2414], ["Cu", "1a", 0, 0, 0], ["Au", "1b", 0.5, 0.5, 0], ["Au", "2g", 0, 0.5, 0.6398], ["As", "1c", 0.5, 0.5, 0.5], ["As", "1d", 0, 0, 0.5], ["As", "2g", 0, 0.5, 0.8719]], "relaxed_in": "r²SCAN", "starting_structure": "a calculated one from the Alexandria database"}, "values": {"band_gap_eV": 0.0, "band_gap_with_spin_orbit_eV": 0.0}, "ground_state": {"method": "r²SCAN", "program": "dft", "energy_above_hull_meV_per_atom": 97, "band_gap_eV": 0.0, "band_gap_with_spin_orbit_eV": 0.0, "magnetic_order": "none"}, "notes_on_the_results": {"notes": ["When HSE06 is made self-consistent with spin–orbit coupling, there is still no gap."]}, "run_times": {"this_property": ["HSE06 single point with band energies (10 atoms, 72 k-points, bands at 8 k-points): 86 s on 16 vCPUs (Intel Xeon).", "r²SCAN+SOC single point with band energies (10 atoms, 128 k-points, with a search for the band edges over many further k-points): 74 s on 16 vCPUs (Intel Xeon).", "HSE06+SOC single point with band energies (10 atoms, 72 k-points, bands at 4 k-points): 5.4 min on 32 vCPUs (Intel Xeon).", "Together these used 3.6 vCPU-hours."]}}